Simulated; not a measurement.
{"formula": "ZrCoPtZn", "space_group": "F-43m", "property": "plasma frequency and Fermi velocity", "method": {"name": "r²SCAN", "program": "The DFT code and BoltzTraP2 26.3.1", "known_error": "In our tests on 28 metals, its plasma frequencies missed the measured ones by 13% in the median and were mostly too high, most of all in the magnets Fe and FeSn, at 1.7 and 2.6 times the measured."}, "notes": ["BoltzTraP2 interpolated the bands from 168 irreducible k-points. The sums over the Fermi surface are at 300 K, without spin–orbit coupling, averaged over magnetic domains. The plasma frequency is Drude's, unscreened. All electrons are taken to have one mean free path λ, which isn't calculated. Correlations that make electrons heavier are left out.", "These are the figures of the magnetic order that is given, and can change much with that order.", "The remaining notes are on the crystal's structure and ground state.", "r²SCAN puts the magnetic metals Cr, Fe and Co too low in energy beside many of their compounds, so one that has been made can seem unstable, most of all where that element is among its competing phases.", "r²SCAN can give a metal moments that are too large, or that the real one lacks, and can choose the wrong order."], "values": {"plasma_frequency_eV": 3.67, "rms_fermi_velocity_1e5_m_per_s": 5.1, "resistivity_times_mean_free_path_1e-16_ohm_m2": 19.3}, "structure": {"cell": {"a": 6.27}, "sites": [["Zr", "4a", 0, 0, 0], ["Co", "4c", 0.25, 0.25, 0.25], ["Pt", "4d", 0.75, 0.75, 0.75], ["Zn", "4b", 0.5, 0.5, 0.5]], "relaxed_in": "r²SCAN", "starting_structure": "a calculated one from the Open Quantum Materials Database"}, "ground_state": {"method": "r²SCAN", "program": "dft", "energy_above_hull_meV_per_atom": 58, "magnetic_order": "antiferromagnetic"}, "notes_on_the_results": {"notes": ["On their own k-mesh, these sums have 0.31 states per eV and atom at the Fermi level."]}, "run_times": {"this_property": ["r²SCAN single point with band energies, 3 runs (8 atoms, 720 k-points, spin-polarised): from 12 s (bands at 72 k-points) to 35 s (bands at 320 k-points) on 16 vCPUs (AMD EPYC), summing to 64 s.", "BoltzTraP2, band interpolation and Boltzmann transport, 2 runs (8 atoms, 14 bands): 9 s (72 irreducible k-points) and 11 s (168 irreducible k-points) on 4 vCPUs (AMD EPYC).", "Together these used 18 vCPU-minutes."]}}